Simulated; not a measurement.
{"step": "TaF5* → TaF4* + F*", "covered_by": "Si*, 24 in the cell, or 15.7 a nm²", "face": "TaSi₂(10-12)", "about": "Part of a network of reactions for the thermal atomic layer deposition of TaSi2 on itself. The slab was cut from the crystal at rev-vdW-DF2's lattice (a = 4.800, c = 6.586 Å), and is 7.6 Å thick, with its lowest 52% of atoms held and Si outermost. In rev-vdW-DF2 it had the lowest surface energy of 24 endings of 6 low-index faces that aren't polar, each in its smallest cell, at chemical potentials midway between those of the film's equilibria with its two neighbouring solids. In rev-vdW-DF2's tests of this slab with Cl, CO and an adatom, a finer k-mesh than the energies' moved an energy of adsorption by up to 0.009 eV (0.6%), a wider cell (where the site was the same) by 0.01 eV (0.7%), and more held layers by 0.06 eV (3.8%), where the percentages are of those energies' mean size.", "method": "Plane-wave PAW DFT in our DFT code. rev-vdW-DF2 made the structures and vibrations, from starts that learned potentials proposed, and r²SCAN+rVV10, optB88-vdW and RPBE are single points on those structures. optB88-vdW is close kin to rev-vdW-DF2, so their agreement shows little. RPBE has no dispersion, so it binds large fragments too weakly, to the slab and to each other. A star marks what is adsorbed. Energies are electronic, with no zero-point energy unless they say so. PET-MAD ran with D3 dispersion. The slab is Ta27Si60, with its lowest 45 atoms held, in a cell of 1.53 nm² by 27.5 Å, with a dipole correction. Its k-mesh is 2×2 shifted for structures and 3×3 shifted for energies, which are extrapolated from a Gaussian smearing of 0.2 eV. Each energy had a search for lower electronic states. rev-vdW-DF2's also tested for a magnet, and the other methods have spin only where it found one. In a bond or a structure the slab's atoms are marked (s) and the layer's (l), and z is from the slab's highest atom under the layer alone. Atoms count as bonded within 1.22 times the sum of their covalent radii plus 0.1 Å, and hollows of different stacking aren't told apart. Wavenumbers are with the slab held still, so by the reduced mass the stretch of a bond to one of its atoms is too low, by up to about half where that atom is much the lighter. The layer is held still too, so the stretch of a heavy atom's bond to one of its light atoms can be several times too low. The layer serves as the surface. Its atoms stay near their places in the lowest arrangement found in which all touch the slab, and none of the slab's moves by over about 1.8 Å. Each energy is taken against that layer alone. Whatever the equation names is added to the whole layer. Whether such a layer would form, or last at a process's temperature, isn't tested here. Each reactant and product is at its lowest found, in a cell of its own with the whole layer.", "the_layer_alone_in_rev-vdW-DF2": {"copies_by_their_bonds": {"Si to 1 Si": 7, "Si to 1 Si and 1 Ta": 4, "Si to 2 Si and 1 Ta": 4, "Si to 3 Si and 1 Ta": 3, "no bond to the slab": 2, "Si to 1 Si and 2 Ta": 2, "Si to 3 Si and 2 Ta": 1, "Si to 2 Si and 2 Ta": 1}, "contacts_of_bonding_length_between_copies": {"Si–Si": 36}, "it_rebuilds_the_face": "It moves atoms of the slab by up to about 1.6 Å."}, "search": "The learned potential PET-MAD began 18 scans and 40 guesses with the bonds half made, and refined the lowest. DFT tried 3 of its lowest paths, and a lower one may exist. Moves between sites are taken to be faster than the step.", "known_errors": ["Against 15 barriers of small molecules on Ru, Rh, Ir and NiAl, derived from measurements (three are those of functionals that match molecular beams, one of them RPBE), the mean absolute error was 0.41 eV (46% of the mean size) in rev-vdW-DF2, 0.50 (55%) in r²SCAN+rVV10, 0.35 (39%) in optB88-vdW and 0.16 (18%) in RPBE. On average rev-vdW-DF2 put the 7 from the gas 0.56 eV (77%) too low, the 5 splittings on the surface 0.29 eV (31%) too low and the 3 recombinations 0.28 eV (22%) too high. In rev-vdW-DF2, 29 differences between them of over 0.2 eV (0.87 on average) were 58% off, and 86% had the right sign. So rev-vdW-DF2 missed our pass mark (0.2 eV and 25%, with differences under 50% off and 85% right in sign). RPBE met it. Trends between faces are barely tested. No measured case had a halogen, a precursor or a large ligand, or was on Mo or a silicide.", "In all 26 whole reactions that were checked against tabulated enthalpies (of metal halides, carbonyls and RuO₄), all four methods put the way from the gaseous precursor to the film too far uphill, by a mean 1.6 to 1.9 eV a molecule (47% to 57% of the mean size). Their spread doesn't show this error, and how it's shared among the steps is unknown.", "That check is of clean faces. Among spectators only two values were checked, water's binding among O on Ru and CO's barrier to burning among O on Rh (with 0.44 of a layer, against the measured 0.5), and the mean absolute error was 0.18 eV (20% of the mean size) in rev-vdW-DF2, 0.33 (37%) in r²SCAN+rVV10, 0.18 (21%) in optB88-vdW and 0.27 (30%) in RPBE. These are too few for a pass.", "A lower arrangement may exist. A fragment that is no step's reactant has seldom had such a start.", "Of 161 random states and tops on covered faces, a search twice as long from another seed found one lower by over 0.1 eV for 29 (18%), by 1.12 eV at most, and only a higher one for 25. It found one for 1 of the 2 that had none.", "In 14 random cases with no spin in the narrower cells, VASP's r²SCAN+rVV10 gave the saddles' heights over their two ends within 0.008 eV of this program's on average (1.0% of their mean size), and 0.04 eV at worst."], "outcome": "The top is a saddle that was converged on DFT's forces, with a negative curvature along its mode. DFT relaxations from its two sides gave the structures before and after it. Those could stop at 0.05 eV/Å, so either may be a shelf and no true minimum.", "top_above_the_reactants_eV": {"covered": {"rev-vdW-DF2": 0.1, "r²SCAN+rVV10": 0.12, "optB88-vdW": -0.04, "RPBE": 0.19, "range": "0.23 eV, 204% of their mean size (0.16 eV without RPBE)"}, "clean": {"rev-vdW-DF2": 0.41, "r²SCAN+rVV10": 0.42, "optB88-vdW": 0.45, "RPBE": 0.64}}, "top_above_the_free_molecule_eV": {"covered": {"rev-vdW-DF2": -0.86, "r²SCAN+rVV10": -1.16, "optB88-vdW": -1.11, "RPBE": -0.1, "range": "1.06 eV, 131% of their mean size (0.30 eV without RPBE)", "signs": "agree"}, "clean": {"rev-vdW-DF2": -0.31, "r²SCAN+rVV10": -0.5, "optB88-vdW": -0.41, "RPBE": 0.7}}, "top_above_the_products_eV": {"covered": {"r²SCAN+rVV10": 0.08, "optB88-vdW": -0.02, "RPBE": 0.27}, "clean": {"rev-vdW-DF2": 0.79, "r²SCAN+rVV10": 0.79, "optB88-vdW": 0.77, "RPBE": 0.99}}, "reaction_energy_eV": {"covered": {"r²SCAN+rVV10": 0.04, "optB88-vdW": -0.02, "RPBE": -0.08, "signs": "differ"}, "clean": {"rev-vdW-DF2": -0.39, "r²SCAN+rVV10": -0.37, "optB88-vdW": -0.33, "RPBE": -0.35}}, "rise_of_the_top_from_the_clean_face_eV": {"rev-vdW-DF2": -0.55, "r²SCAN+rVV10": -0.66, "optB88-vdW": -0.71, "RPBE": -0.8, "range": "0.25 eV, 37% of their mean size (0.16 eV without RPBE)", "signs": "agree"}, "rates": {"about": "By transition-state theory, at kT/h over the highest in free energy of the top and the two sides, with no tunnelling, diffusion or count of equivalent paths. Where two fragments meet, a constant is per site, and is to be multiplied by both coverages. The adsorbate's atoms vibrate harmonically on a rigid slab, with imaginary modes and those under 50 cm⁻¹ raised to that, which understates the entropy of what is loosely bound. They leave out the layer's own vibrations and the entropy of its arrangements.", "°C": [200, 300, 400], "forward": {"rev-vdW-DF2_zero_point_change_to_the_top_eV": -0.01, "rev-vdW-DF2_prefactor_over_the_top_at_300_°C_per_s": "2.0e+12", "log10_rate_constant_per_s": {"rev-vdW-DF2": [11.3, 11.5, 11.6], "r²SCAN+rVV10": [11.1, 11.3, 11.5], "optB88-vdW": [12.8, 12.7, 12.7], "RPBE": [10.3, 10.7, 10.9], "range": [2.5, 2.0, 1.8], "range_without_RPBE": [1.7, 1.4, 1.2]}}, "backward": {"rev-vdW-DF2_zero_point_change_to_the_top_eV": 0.0, "rev-vdW-DF2_prefactor_over_the_top_at_300_°C_per_s": "7.6e+11", "log10_rate_constant_per_s": {"rev-vdW-DF2": [9.8, 10.1, 10.4], "r²SCAN+rVV10": [11.1, 11.2, 11.3], "optB88-vdW": [12.0, 12.0, 12.0], "RPBE": [9.0, 9.5, 9.8], "range": [3.0, 2.5, 2.2], "range_without_RPBE": [2.2, 1.9, 1.6]}}, "from_the_gas": {"about": "Of an ideal gas that is trapped at every collision, and then either leaves or takes this step, on 15 sites a nm².", "collisions_per_site_and_s_at_10_Pa": [4900.0, 4400.0, 4100.0], "log10_chance_per_collision": {"rev-vdW-DF2": [0.0, 0.0, 0.0], "r²SCAN+rVV10": [0.0, 0.0, 0.0], "optB88-vdW": [0.0, 0.0, 0.0], "RPBE": [-3.7, -3.7, -3.7], "range": [3.7, 3.7, 3.7], "range_without_RPBE": [0.0, 0.0, 0.0]}}}, "in_rev-vdW-DF2": {"apart": {"TaF5*": "Ta to 1 Si; F to 1 Si", "TaF4*": "Ta to 2 Si", "F*": "F to 1 Si"}, "along_the_path": {"before": {"eV_against_the_top_on_the_structures_mesh": 0.0, "parting_Ta1–F4_Å": 2.41, "bonded": "Ta to 1 Si; F to 1 Si"}, "top": {"eV_against_the_top_on_the_structures_mesh": 0.0, "parting_Ta1–F4_Å": 2.54, "bonded": "Ta to 1 Si; F to 1 Si"}, "after": {"eV_against_the_top_on_the_structures_mesh": -0.12, "parting_Ta1–F4_Å": 3.51, "bonded": "Ta to 1 Si; F to 1 Si"}}, "at_the_top": {"bonds_to_the_slab_Å": {"Ta1–Si(l)": [2.72], "F4–Si(l)": [1.7]}, "own_bonds_Å": {"Ta1–F2": 1.84, "Ta1–F3": 1.89, "Ta1–F4": 2.54, "Ta1–F5": 1.89, "Ta1–F6": 1.88}, "bader_charge_e": -0.69, "bader_charges_e": {"Ta1": 2.74, "F2": -0.6, "F3": -0.66, "F4": -0.89, "F5": -0.66, "F6": -0.62}, "work_function_eV": {"the_layer_alone": 4.69, "with_it": 4.69}, "wavenumbers_cm-1": "14i 22 38 83 90 113 138 141 162 182 216 217 238 466 619 627 650 698", "structure_Å": "Ta1 0.00 0.00 4.45; F2 0.84 -0.72 5.92; F3 1.35 1.27 4.12; F4 -0.93 1.06 2.33; F5 -1.30 -1.37 4.35; F6 -1.30 1.29 4.84; Si(l) 1.07 -1.36 2.35; Si(l) -1.72 1.61 0.94"}}, "notes": ["Where a top lies below the reactants or the products, the barrier is only the rise to the higher of those."], "doubts": ["Some of these results are doubtful; see the notes after them."], "notes_on_the_results": {"doubts": ["TaF5* moves distant atoms of the slab or the layer by up to 0.44 Å, so its energy may include a change of the face itself.", "In rev-vdW-DF2 1 of 5 starts of TaF5* didn't stay as they were. The lowest of those moved an atom of the surface by 1.7 Å, 0.12 eV below the given state, which may be short-lived.", "TaF4* moves an atom of the slab or the layer by 1.42 Å, so it doesn't simply lie on the face as that was cut.", "The top moves distant atoms of the slab or the layer by up to 0.5 Å, so its energy may include a change of the face itself.", "The layer itself may not last. In rev-vdW-DF2 a structure of it in which a copy rose out of contact with the slab lay 0.34 eV lower, and was set aside."]}, "run_times": ["a search for a fragment's layers with the learned potential PET-MAD (120 atoms): 3,167 s on 16 vCPUs (AMD EPYC).", "anneals by molecular dynamics, and relaxations with a learned potential, and not DFT (111 atoms): 125 s on one shared H100.", "relaxations with a learned potential, and not DFT (111 atoms): 2 s on one shared H100.", "rev-vdW-DF2 relaxation of a slab in our DFT code, 5 runs (111 atoms): 98 to 201 s each on 16 vCPUs (AMD EPYC, Intel Xeon).", "rev-vdW-DF2 single point on a slab in our DFT code, with a search for lower electronic states, 4 runs (111 to 117 atoms): 49 to 649 s each on 16 vCPUs (AMD EPYC, Intel Xeon).", "a search for a fragment's poses with the learned potential PET-MAD (117 atoms): 2,243 s on 16 vCPUs (Intel Xeon).", "a search for a step's saddles with the learned potential PET-MAD (117 atoms): 2,939 s on 16 vCPUs (Intel Xeon).", "rev-vdW-DF2 search for a saddle and its ends in our DFT code, with the learned potential PET-MAD choosing the steps (117 atoms): 3,943 s on 16 vCPUs (Intel Xeon).", "r²SCAN+rVV10 single point on a slab in our DFT code, with a search for lower electronic states, 2 runs (111 to 117 atoms): 284 to 582 s each on 16 vCPUs (AMD EPYC, Intel Xeon).", "optB88-vdW single point on a slab in our DFT code, with a search for lower electronic states, 2 runs (111 to 117 atoms): 129 to 288 s each on 16 vCPUs (Intel Xeon).", "RPBE single point on a slab in our DFT code, with a search for lower electronic states, 2 runs (111 to 117 atoms): 79 to 122 s each on 16 vCPUs (AMD EPYC).", "rev-vdW-DF2 force constants of an adsorbate by finite differences in our DFT code (117 atoms): 1,711 s on 16 vCPUs (Intel Xeon)."]}